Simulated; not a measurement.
{"material": "amorphous SiO₂/largely crystalline HfO₂ with an oxide layer of Tc", "family": "dipole layers between amorphous silica and largely crystalline hafnia", "design": {"dopant": "Tc", "codopant": null, "share": 50}, "added_cations_1e14_per_cm2": {"Tc": 7.26}, "method": "Learned potentials made this structure. NEP89 quenched the two films, and PET-MAD relaxed them, and then, with every mass set to 25 u, melted the middle of the stack at 5000 K, held it at 3200 K for 4.5 ps, cooled it to 1400 K in 9 ps and then to 100 K, and relaxed it. r²SCAN at 500 eV (PAW, Γ point, dipole correction) then relaxed it for up to 12 steps, towards 0.12 eV/Å. Atoms tagged 0 stayed where the potentials put them, and those tagged 2 moved as one body. The undoped stacks' and crystalline oxides' values were calculated beforehand in the DFT code, with the same PAW files. A threshold shift is the vacuum step of a blank, which is the same stack with a layer of HfO₂, less this stack's. In trials with Tc alone, no chain of bonds joined the silica to the hafnia in 8 of 11 cells. The shift of such a cell is that of two separate faces with the oxide between them, and not of a bonded gate stack.", "check_against_measurements": "This method missed its check: for six elements, differences between mean shifts were 0.32 V off, where 0.25 was allowed and predicting no change gives 0.44. That supports a large change's direction, and not its size. The other quantities are unchecked. No measured shift was compared for Tc.", "limits": "There is no silicon channel, gate metal or fixed charge, and the layer was put at the interface by hand. The potentials have no explicit long-range electrostatics. PET-MAD's energies favour large dipoles more than r²SCAN's do, so it probably exaggerates differences between layers. The slab's free faces can set its gap. The melt's height is fixed by an assumed volume for each oxide, which the added thickness mostly repeats.", "note": "This is one small glass. Its step scatters from glass to glass by 0.6 to 1.2 V, depending on the layer, so only the mean of many is a prediction. A state's shares are as the DFT code divides it among the atoms, and another division would give other shares.", "zero_of_the_shifts": "The blank only adds HfO₂ to HfO₂, which should shift nothing, yet its vacuum step lies 0.26 ± 0.05 V from that of the stack with no layer, for an unknown cause. So the zero of these shifts is unsure by about that much, and those from the blank were mostly more negative than the measured ones.", "r2SCAN": {"vacuum_step_hafnia_less_silica_eV": -0.44, "slab_gap_eV": 1.354, "highest_filled_state_shares": {"O": 0.95, "Si": 0.0, "Hf": 0.04, "Tc": 0.0}, "lowest_empty_state_shares": {"O": 0.47, "Si": 0.0, "Hf": 0.03, "Tc": 0.5}, "threshold_shift_V": -0.983, "largest_force_left_eV_per_angstrom": 0.24, "dopants": {"Tc": {"effective_coordination_number": 3.89, "oxygen_bond_angstrom": 1.728, "share_of_its_oxygens_on_Si": 0.18, "share_of_its_oxygens_on_Hf": 0.32}}, "Si_O_Si_bridges": 45, "oxygens_on_one_Si": 6, "O_O_bonds": 0}, "structure_from_the_learned_potentials": {"cell_angstrom": [10.5, 10.5, 32.0], "elements": "O O Si O O O O O O Si Si O Si Si Si O O O Si O O O Si O O O Si Si O O Si O O O Si O Si O O Si O O O O O Si O Si O Si Si O O Si Si Si O O O O O Si O O O O Si Si O O O O Hf Hf O Hf O O Hf O Hf O O Hf Hf O Hf O Hf O O O O O O Hf O O O O O Hf O Hf O O Hf Hf O O Hf O O O O O O O O O Hf O O O O Hf O O Hf Hf Hf O O Hf O Hf Hf O O O O O Hf O Tc O Tc O O O O O Tc Tc Tc O O O O O O Tc O O O O O O O O Tc O O O O O O Tc O O", "tags": "100001000111110101000100000111101001000111011101100111001001000100101010111212121111222121222211111122111121212122212122121122121111222222221122111111111111111111111111111111111111", "positions_angstrom": [[5.405, 4.646, 9.969], [2.27, 1.735, 8.205], [4.449, 5.534, 6.007], [8.019, 7.15, 5.015], [8.524, 3.012, 6.239], [7.999, 5.12, 10.346], [5.318, 6.712, 5.266], [0.569, 9.319, 8.455], [6.514, 10.289, 7.505], [2.874, 1.267, 9.703], [2.674, 9.058, 10.167], [5.699, 8.518, 9.364], [5.283, 3.356, 12.855], [2.595, 3.951, 11.44], [6.81, 8.898, 8.322], [9.193, 0.465, 12.006], [5.598, 1.404, 5.642], [8.322, 9.049, 8.958], [6.651, 0.181, 5.907], [6.735, 7.722, 7.213], [9.37, 0.597, 7.658], [5.268, 1.842, 12.279], [8.494, 4.187, 7.352], [1.124, 5.967, 8.13], [9.398, 8.479, 6.706], [2.342, 7.92, 6.984], [1.857, 1.486, 6.617], [9.373, 4.28, 9.939], [4.515, 1.042, 9.916], [2.072, 4.643, 15.207], [8.424, 1.821, 11.483], [7.057, 4.287, 8.052], [7.354, 1.226, 15.118], [2.818, 5.676, 5.913], [5.484, 4.293, 8.397], [10.232, 3.262, 14.774], [4.62, 2.615, 6.14], [8.17, 0.663, 5.47], [8.886, 5.684, 6.936], [5.464, 8.38, 10.94], [2.156, 0.04, 10.634], [6.127, 6.922, 11.333], [1.88, 10.378, 6.385], [3.85, 8.428, 11.086], [10.495, 5.407, 10.279], [1.362, 6.123, 9.735], [4.791, 5.529, 7.603], [6.534, 2.564, 15.497], [5.943, 9.834, 11.542], [1.972, 9.331, 7.619], [1.638, 6.504, 6.664], [9.39, 2.942, 10.857], [3.855, 4.022, 12.461], [6.51, 5.338, 10.982], [9.27, 1.555, 6.335], [6.573, 7.714, 5.593], [1.707, 7.715, 10.042], [0.367, 1.914, 6.058], [4.869, 4.063, 5.408], [7.142, 1.472, 10.526], [4.868, 2.918, 7.741], [9.285, 6.987, 6.053], [3.149, 9.836, 8.611], [7.932, 2.187, 13.002], [9.59, 3.572, 8.38], [6.321, 9.27, 5.12], [5.682, 0.893, 11.035], [9.541, 9.507, 7.962], [2.552, 2.605, 10.581], [3.066, 2.214, 5.82], [2.533, 5.247, 10.451], [0.346, 6.641, 5.662], [6.547, 1.817, 21.707], [1.463, 4.387, 22.83], [10.042, 5.826, 23.282], [3.096, 0.807, 25.448], [2.374, 4.646, 18.089], [8.345, 9.899, 24.969], [4.953, 4.422, 22.864], [6.594, 7.494, 26.982], [2.939, 7.256, 21.643], [10.469, 0.54, 19.534], [6.618, 7.59, 19.776], [8.391, 9.704, 22.821], [10.095, 6.054, 25.459], [3.091, 4.68, 26.933], [8.349, 3.39, 26.556], [1.877, 9.495, 18.23], [4.847, 8.642, 26.553], [8.129, 5.948, 21.431], [1.347, 7.171, 25.167], [4.844, 1.925, 25.162], [4.846, 7.173, 25.164], [3.093, 9.931, 26.916], [3.165, 5.851, 23.147], [8.292, 4.437, 22.856], [8.265, 0.57, 21.336], [1.312, 0.976, 21.647], [6.568, 3.212, 23.254], [10.244, 3.331, 22.721], [10.094, 7.493, 26.982], [3.096, 6.054, 25.459], [3.153, 0.569, 23.316], [10.048, 7.169, 21.694], [4.738, 8.148, 21.418], [4.818, 0.53, 21.394], [6.594, 6.057, 25.456], [4.786, 9.662, 22.85], [10.099, 2.24, 26.976], [2.746, 1.377, 19.472], [8.346, 8.644, 26.554], [9.401, 8.835, 18.223], [8.35, 4.649, 24.976], [1.35, 1.924, 25.157], [1.341, 9.896, 24.969], [2.989, 8.615, 23.122], [6.598, 9.936, 26.925], [6.604, 5.738, 23.399], [4.851, 9.897, 24.97], [10.1, 4.683, 26.934], [1.279, 9.846, 22.861], [3.095, 2.237, 26.982], [6.622, 8.398, 22.81], [10.117, 8.565, 23.17], [4.841, 4.647, 24.977], [4.845, 3.39, 26.558], [7.181, 10.136, 17.502], [6.596, 4.683, 26.927], [0.939, 4.582, 19.589], [9.883, 1.831, 21.304], [3.201, 1.879, 21.599], [3.26, 6.997, 16.722], [8.344, 7.173, 25.165], [10.097, 0.805, 25.449], [6.595, 2.243, 26.978], [1.346, 8.64, 26.554], [6.595, 0.808, 25.451], [3.098, 7.491, 26.985], [10.095, 9.934, 26.924], [8.347, 1.924, 25.163], [1.23, 5.814, 21.312], [9.982, 0.573, 23.293], [1.348, 3.389, 26.555], [1.346, 4.645, 24.974], [8.527, 0.488, 13.824], [7.544, 3.752, 16.032], [1.325, 3.478, 14.257], [3.14, 3.264, 23.176], [10.139, 4.471, 17.529], [9.955, 0.399, 14.672], [2.166, 2.035, 14.403], [10.209, 3.152, 19.781], [8.606, 3.657, 17.547], [6.005, 0.691, 18.028], [3.543, 5.992, 18.024], [6.496, 1.479, 19.472], [6.581, 0.447, 23.309], [0.338, 7.103, 16.708], [8.481, 8.347, 21.262], [2.053, 3.562, 20.941], [8.219, 6.514, 17.359], [1.438, 0.58, 18.603], [7.65, 4.16, 18.813], [1.31, 3.991, 12.471], [5.114, 5.416, 17.933], [4.92, 3.074, 21.309], [5.648, 2.009, 16.783], [6.394, 4.42, 12.312], [5.42, 5.775, 21.261], [5.503, 3.21, 14.456], [6.596, 7.15, 21.369], [1.166, 1.432, 17.172], [8.139, 3.066, 21.363], [10.253, 6.42, 19.467], [3.242, 6.824, 19.533], [1.271, 8.392, 21.297], [4.654, 10.262, 18.321], [9.666, 7.215, 17.905], [8.777, 1.995, 17.668], [7.786, 9.493, 13.75]]}, "structure_after_r2SCAN": {"cell_angstrom": [10.5, 10.5, 32.0], "elements": "O O Si O O O O O O Si Si O Si Si Si O O O Si O O O Si O O O Si Si O O Si O O O Si O Si O O Si O O O O O Si O Si O Si Si O O Si Si Si O O O O O Si O O O O Si Si O O O O Hf Hf O Hf O O Hf O Hf O O Hf Hf O Hf O Hf O O O O O O Hf O O O O O Hf O Hf O O Hf Hf O O Hf O O O O O O O O O Hf O O O O Hf O O Hf Hf Hf O O Hf O Hf Hf O O O O O Hf O Tc O Tc O O O O O Tc Tc Tc O O O O O O Tc O O O O O O O O Tc O O O O O O Tc O O", "tags": "100001000111110101000100000111101001000111011101100111001001000100101010111212121111222121222211111122111121212122212122121122121111222222221122111111111111111111111111111111111111", "positions_angstrom": [[5.403, 4.657, 9.962], [2.27, 1.735, 8.205], [4.449, 5.534, 6.007], [8.019, 7.15, 5.015], [8.524, 3.012, 6.239], [7.986, 5.155, 10.332], [5.318, 6.712, 5.266], [0.569, 9.319, 8.455], [6.514, 10.289, 7.505], [2.862, 1.304, 9.72], [2.662, 9.085, 10.159], [5.697, 8.549, 9.368], [5.274, 3.404, 12.87], [2.587, 3.991, 11.447], [6.81, 8.898, 8.322], [9.143, 0.571, 12.181], [5.598, 1.404, 5.642], [8.323, 9.045, 8.953], [6.651, 0.181, 5.907], [6.735, 7.722, 7.213], [9.37, 0.597, 7.658], [5.234, 1.879, 12.306], [8.494, 4.187, 7.352], [1.124, 5.967, 8.13], [9.398, 8.479, 6.706], [2.342, 7.92, 6.984], [1.857, 1.486, 6.617], [9.356, 4.297, 9.947], [4.498, 1.069, 9.939], [1.982, 4.653, 15.239], [8.374, 1.895, 11.574], [7.057, 4.287, 8.052], [7.318, 1.428, 15.261], [2.818, 5.676, 5.913], [5.484, 4.293, 8.397], [10.092, 3.414, 14.667], [4.62, 2.615, 6.14], [8.17, 0.663, 5.47], [8.886, 5.684, 6.936], [5.453, 8.415, 10.944], [2.136, 0.065, 10.623], [6.114, 6.952, 11.32], [1.88, 10.378, 6.385], [3.84, 8.469, 11.075], [10.481, 5.428, 10.264], [1.351, 6.146, 9.736], [4.791, 5.529, 7.603], [6.344, 2.687, 15.641], [5.927, 9.866, 11.553], [1.972, 9.331, 7.619], [1.638, 6.504, 6.664], [9.353, 2.98, 10.895], [3.844, 4.059, 12.458], [6.499, 5.369, 10.975], [9.27, 1.555, 6.335], [6.573, 7.714, 5.593], [1.696, 7.738, 10.036], [0.367, 1.914, 6.058], [4.869, 4.063, 5.408], [7.125, 1.51, 10.579], [4.868, 2.918, 7.741], [9.285, 6.987, 6.053], [3.149, 9.836, 8.611], [7.831, 2.307, 13.054], [9.59, 3.572, 8.38], [6.321, 9.27, 5.12], [5.66, 0.93, 11.067], [9.541, 9.507, 7.962], [2.531, 2.648, 10.577], [3.066, 2.214, 5.82], [2.527, 5.28, 10.449], [0.346, 6.641, 5.662], [5.605, 1.893, 21.866], [0.507, 4.468, 23.02], [9.125, 5.893, 23.453], [2.157, 0.882, 25.637], [1.605, 4.77, 18.371], [7.407, 9.974, 25.158], [4.001, 4.484, 23.062], [5.656, 7.569, 27.171], [2.018, 7.346, 21.863], [9.656, 0.754, 19.683], [5.682, 7.7, 20.055], [7.472, 9.797, 23.005], [9.156, 6.13, 25.648], [2.153, 4.756, 27.122], [7.41, 3.465, 26.744], [0.948, 9.717, 18.163], [3.908, 8.717, 26.742], [7.204, 6.012, 21.63], [0.408, 7.246, 25.356], [3.905, 2.001, 25.351], [3.907, 7.248, 25.353], [2.155, 10.006, 27.105], [2.241, 5.92, 23.338], [7.357, 4.49, 23.053], [7.357, 0.656, 21.495], [0.373, 1.033, 21.846], [5.626, 3.274, 23.429], [9.293, 3.4, 22.904], [9.155, 7.568, 27.171], [2.157, 6.129, 25.648], [2.222, 0.642, 23.497], [9.146, 7.273, 21.889], [3.81, 8.23, 21.662], [3.883, 0.599, 21.586], [5.656, 6.132, 25.645], [3.848, 9.747, 23.05], [9.161, 2.316, 27.164], [1.906, 1.394, 19.683], [7.407, 8.72, 26.743], [8.673, 9.019, 18.43], [7.412, 4.724, 25.165], [0.411, 2.0, 25.346], [0.402, 9.972, 25.158], [2.042, 8.687, 23.343], [5.659, 10.012, 27.114], [5.661, 5.82, 23.564], [3.912, 9.973, 25.159], [9.162, 4.758, 27.122], [0.348, 9.915, 23.059], [2.157, 2.312, 27.171], [5.715, 8.418, 23.019], [9.194, 8.647, 23.378], [3.902, 4.722, 25.165], [3.906, 3.465, 26.746], [6.329, 10.078, 17.833], [5.657, 4.759, 27.116], [0.055, 4.731, 19.747], [8.962, 1.912, 21.483], [2.251, 1.942, 21.787], [2.68, 7.016, 16.92], [7.405, 7.249, 25.354], [9.159, 0.881, 25.638], [5.657, 2.319, 27.167], [0.407, 8.716, 26.742], [5.657, 0.883, 25.639], [2.159, 7.566, 27.174], [9.156, 10.01, 27.113], [7.408, 2.0, 25.351], [0.355, 5.897, 21.498], [9.035, 0.664, 23.46], [0.41, 3.465, 26.744], [0.407, 4.721, 25.163], [8.438, 0.646, 13.986], [7.196, 3.829, 16.41], [1.215, 3.534, 14.25], [2.174, 3.343, 23.345], [9.434, 4.623, 17.829], [9.872, 0.525, 14.814], [1.966, 2.042, 14.412], [9.155, 3.36, 19.888], [7.985, 3.65, 18.12], [5.242, 0.812, 18.088], [2.787, 6.102, 18.309], [5.479, 1.58, 19.608], [5.656, 0.504, 23.47], [-0.378, 7.229, 16.975], [7.568, 8.427, 21.473], [0.978, 3.56, 21.11], [7.433, 6.805, 17.458], [0.593, 0.769, 18.701], [6.81, 4.337, 19.081], [1.292, 4.049, 12.463], [4.333, 5.48, 18.412], [3.961, 3.154, 21.505], [5.266, 2.03, 16.712], [6.38, 4.456, 12.3], [4.468, 5.84, 21.442], [5.455, 3.314, 14.467], [5.682, 7.17, 21.625], [0.361, 1.812, 17.39], [7.204, 3.145, 21.544], [9.334, 6.552, 19.696], [2.343, 7.045, 19.715], [0.346, 8.482, 21.492], [3.736, 10.607, 18.072], [8.877, 7.392, 18.097], [7.857, 1.956, 18.117], [7.71, 9.646, 13.942]]}, "run_times": ["melt and quench of 2 cells with the learned potential PET-MAD, 64 runs (180 atoms): 2,883 to 8,793 s each on 4 vCPUs (AMD EPYC, Intel Xeon).", "r²SCAN relaxation, 114 runs (180 atoms): 167 to 1,161 s each on 16 vCPUs (AMD EPYC, Intel Xeon).", "HSE06 single point, 4 runs (180 atoms): 916 to 1,909 s each on 16 vCPUs (AMD EPYC, Intel Xeon).", "r²SCAN relaxation (180 atoms): 895 s on 16 vCPUs (AMD EPYC)."]}